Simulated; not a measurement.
{"formula": "K2PbNi(NO2)6", "space_group": "Fm-3", "property": "magnetic ground state among collinear orders", "method": {"name": "r²SCAN+U (U = 2.4 eV on Ni)", "program": "dft", "known_error": "On oxides and halides with a U in our tests, it told rightly whether a magnet has a net moment or is an antiferromagnet in 158 of 184, missed measured ordered moments by 0.3 μB on average, and gave an order to 10 of 11 that really have none. Its competing phases and elements may have used one too. Put on one zero, their energies agreed within 0.13 meV per atom in nine of ten, but about one magnetic run in fifty ended in another state."}, "notes": ["The moments are spins alone, and a site's is that within a sphere whose radius is about 0.4 of its atom's shortest bond.", "The values with spin–orbit coupling rest on a further run, with no atom moved and the spins started along c. All the others leave it out.", "In our tests on oxides of divalent Mn or Ni, the gap in r²SCAN with a U was mostly too narrow, by up to 1.8 eV."], "caution": "Some of these results are doubtful; see the notes after them.", "structure": {"cell": {"a": 10.564}, "sites": [["K", "8c", 0.25, 0.25, 0.25], ["Pb", "4a", 0, 0, 0], ["Ni", "4b", 0.5, 0.5, 0.5], ["N", "24e", 0.303, 0, 0], ["O", "48h", 0, 0.1009, 0.2422]], "relaxed_in": "r²SCAN+U (U = 2.4 eV on Ni)", "starting_structure": "a measured one from the Crystallography Open Database"}, "values": {"magnetic_order": "ferromagnetic", "kind_of_order_is_decided_in_this_method": false, "net_moment_μB_per_formula_unit": 2.0, "magnetisation_T": 0.079, "site_moments_μB": {"Ni": 1.59, "N": 0.03}, "with_spin_orbit": {"sizes_of_spin_moments_μB": {"Ni": 1.58}, "net_spin_moment_μB_per_formula_unit": 2.0}, "without_it_on_the_same_k_points": {"sizes_of_spin_moments_μB": {"Ni": 1.59}, "net_spin_moment_μB_per_formula_unit": 2.0}, "list_of_orders": [{"order": "spins opposed in half of the Ni–Ni pairs at 7.47 Å", "energy_meV_per_magnetic_atom": -0.7}, {"order": "parallel spins", "energy_meV_per_magnetic_atom": 0}, {"order": "spins opposed in 2/3 of the Ni–Ni pairs at 7.47 Å", "energy_meV_per_magnetic_atom": 0.6}, {"order": "no moments", "energy_meV_per_magnetic_atom": 1951}]}, "ground_state": {"method": "r²SCAN+U", "program": "dft", "energy_above_hull_meV_per_atom": 112}, "notes_on_the_results": {"notes": ["By their coarse meshes of k-points, the list's energies can be several meV off.", "The magnetic order is undecided, since the lowest states are too close to rank with confidence. One of them has opposed spins and no net moment, and the values are for another. The spins lie 7.5 Å or more apart and hardly couple, so they would be paramagnetic at all but the lowest temperatures.", "No state is clearly lower than this one, of those found from four collinear starts. The list's distances and energies, per Ni, are from rougher runs with fewer k-points, on the structure relaxed from parallel spins. With the full k-points, and relaxed only where that promised a gain, the best other state lies 0.8 meV per Ni lower. That is so slight that parallel spins are shown by convention. The gap depends on the order: in r²SCAN+U and on the same k-points, another state, with opposed spins and no net moment, has a gap that is 0.23 eV wider. In the list, the state at +1951 is a metal."]}}